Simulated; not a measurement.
{"material": "amorphous Ge₂₄Sb₁₉Se₄₄S₁₃", "nominal_atomic_percent": {"Ge": 24.0, "S": 13.0, "Sb": 19.0, "Se": 44.0}, "how_its_cells_were_made": "A learned potential (a NEP) cooled 6 melts of about 100 atoms (starting temperature 1200 K) at 0.7 K/ps, under 0.3 GPa, and another, PET-MAD, annealed them. VASP, in r²SCAN+rVV10 without spin, then relaxed each glass's atoms and volume at 0 K. The melts were cooled under a load, which was chosen to bring six trial glasses near their measured densities. So fast a quench leaves more disorder than a real glass has, and the composition may really crystallise or unmix.", "cell": "Number 6 of 6. One cell's values scatter about the glass's.", "atoms_in_the_cell": {"Ge": 25, "S": 13, "Sb": 20, "Se": 45}, "structure": {"method": "A learned potential's quench, last relaxed in r²SCAN+rVV10 by our DFT code.", "cubic_cell_side_angstrom": 14.315, "positions_angstrom": {"Ge": [[2.4, 4.74, 8.41], [14.0, 9.99, 7.23], [3.26, 1.18, 8.38], [3.27, 11.98, 7.02], [11.55, 7.62, 8.54], [11.81, 0.39, 10.81], [12.45, 8.74, 1.4], [1.42, 9.64, 14.26], [5.22, 11.95, 10.79], [10.18, 6.52, 2.53], [1.46, 13.99, 3.04], [10.49, 3.28, 9.04], [9.33, 10.29, 2.15], [9.69, 13.6, 9.9], [5.61, 0.4, 5.79], [8.2, 12.43, 12.84], [3.23, 6.77, 13.5], [3.55, 5.08, 5.59], [3.05, 12.6, 4.5], [8.23, 13.22, 1.02], [5.37, 0.27, 11.15], [8.74, 6.05, 10.95], [1.95, 13.01, 13.71], [9.91, 0.73, 6.7], [6.2, 4.91, 12.33]], "S": [[9.02, 4.67, 2.95], [5.02, 13.44, 3.92], [5.99, 11.54, 13.03], [7.82, 3.96, 6.38], [7.12, 4.37, 10.43], [13.32, 9.5, 13.6], [10.4, 13.74, 1.59], [14.28, 3.71, 12.95], [1.49, 4.62, 6.35], [2.05, 11.2, 12.5], [0.83, 10.02, 9.07], [1.36, 7.7, 12.84], [5.4, 12.77, 7.41]], "Sb": [[6.76, 8.98, 13.05], [11.97, 11.62, 13.47], [13.84, 1.59, 14.16], [14.09, 5.36, 0.47], [13.59, 12.68, 10.54], [7.5, 5.65, 4.67], [7.69, 11.01, 9.88], [13.5, 5.42, 10.15], [4.82, 5.68, 2.49], [7.19, 11.01, 6.98], [0.52, 9.93, 3.7], [9.13, 7.98, 5.54], [13.66, 13.88, 7.84], [10.86, 13.33, 3.93], [6.33, 8.45, 10.15], [3.1, 9.3, 7.86], [0.8, 2.97, 3.59], [8.13, 2.27, 14.16], [10.26, 4.51, 6.63], [3.63, 1.7, 12.79]], "Se": [[9.85, 10.19, 14.1], [5.81, 8.89, 6.84], [4.0, 13.96, 0.1], [12.33, 7.7, 10.75], [12.89, 5.89, 7.62], [1.89, 2.73, 9.59], [5.44, 1.61, 9.11], [3.23, 1.29, 6.06], [4.64, 5.13, 7.7], [1.58, 6.51, 9.68], [0.31, 7.79, 2.25], [2.79, 5.03, 0.84], [11.5, 1.03, 13.07], [2.33, 13.33, 8.87], [4.47, 3.57, 4.01], [4.15, 5.76, 11.58], [3.05, 10.44, 3.42], [0.54, 8.34, 5.76], [11.42, 7.21, 4.42], [14.13, 12.03, 6.02], [10.52, 4.27, 11.17], [8.37, 8.11, 2.31], [11.34, 2.27, 5.67], [5.72, 3.25, 14.02], [8.56, 13.99, 5.05], [9.25, 7.09, 8.09], [11.42, 6.54, 0.47], [0.42, 12.7, 1.23], [2.33, 1.63, 1.95], [11.65, 9.74, 7.51], [13.98, 0.72, 4.22], [7.42, 11.58, 2.59], [4.66, 8.37, 0.22], [13.03, 3.63, 2.11], [3.58, 7.06, 4.3], [11.34, 11.24, 10.95], [12.58, 2.14, 9.33], [3.88, 9.33, 10.34], [1.09, 0.41, 12.21], [7.67, 0.64, 12.08], [10.98, 10.75, 3.78], [8.79, 1.51, 8.68], [7.02, 0.85, 1.68], [7.85, 6.14, 13.42], [11.04, 13.15, 7.66]]}}, "density": {"method": "The volume that VASP's r²SCAN+rVV10 gave after the learned potential's quench.", "known_error": "It was about 4% under the measured density in 32 chalcogenide glasses and films.", "g_per_cm3": 4.65}, "thermal_conductivity": {"method": "Calculated by the harmonic theory of Allen and Feldman, in r²SCAN+rVV10 without spin, by our plane-wave PAW DFT code. That relaxed the cell's atoms again at its volume, to 0.003 eV/Å, and found its force constants by perturbation theory, at 300 eV and Γ. They were interpolated to 4×4×4 wavevectors, with the long-ranged forces of the Born charges. A mode's diffusivity sums its couplings to the others by the heat flux, and we gave that sum's delta function a Gaussian's standard deviation of 0.39 meV, which is four spacings of the lower half of the modes. The modes have Bose–Einstein statistics, and the structure is frozen at every temperature. Anharmonicity, the long free paths of sound waves, any electrons' heat and a film's interfaces are left out.", "known_error": "It usually reads low, and it failed its check on changes. For about 35 chalcogenide glasses and films at room temperature, it gave a median of about 0.75 of the measured value, and 0.6 to 1.15 for eight in ten. Most bulk selenides read about 0.7, as did Ge₂Sb₂Te₅, the best-measured film, while one laboratory's films and two Te-rich glasses mostly read high. It followed the changes among bulk Ge–Ga–Se glasses, but among like tellurides it did worse than assuming none. Other temperatures are unchecked, and many such glasses soften or crystallise below 600 K.", "at_300_k_w_per_m_k": 0.157, "along_x_y_and_z_at_300_k_w_per_m_k": [0.137, 0.181, 0.152], "by_temperature_w_per_m_k": {"100 K": 0.139, "150 K": 0.149, "200 K": 0.153, "250 K": 0.156, "300 K": 0.157, "400 K": 0.158, "500 K": 0.159, "600 K": 0.159}}, "dielectric_response": {"method": "Perturbation theory in r²SCAN+rVV10 by our DFT code, on one shifted k-point, with the ions' part from the harmonic modes at Γ. One soft mode can dominate that part in a cell.", "known_error": "These weren't checked against measurements, and defect levels in a quenched cell's gap can inflate them. In 99 chalcogenide cells the electronic constant was a median 6% above that of a method in VASP, and the static one 9%. In this cell, the program warned that the k-points may be too few for this response.", "electronic_dielectric_constant": 9.22, "static_dielectric_constant": 17.1, "mean_born_charges_e": {"Ge": 2.19, "S": -1.95, "Sb": 2.37, "Se": -1.7}}, "run_times": ["r²SCAN+rVV10 relaxation, perturbation theory with a field and Allen–Feldman sums in our DFT code (103 atoms): 1,014 s on 16 vCPUs (AMD EPYC)."]}